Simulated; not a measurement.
{"formula": "Fe3C", "space_group": "Pnma", "property": "relaxed structure and ground state", "method": {"name": "revPBE+D3", "program": "dft", "in_general": "The crystal is relaxed with density functional theory in a plane-wave PAW code, using revPBE+D3, with spin. That is revPBE, a GGA functional, with the D3(BJ) correction for dispersion forces. DFT starts from a learned potential's guess (PET-MAD or PET-OMat) where that lies near the starting structure, and from the starting structure too where the guess goes far. A few collinear magnetic orders are tried wherever a moment survives, and the relaxation keeps the starting symmetry unless such an order lowers it. All this is at 0 K, for perfectly ordered crystals, without zero-point energy, spin–orbit coupling or a Hubbard U."}, "values": {"volume_Å3_per_atom": 9.16, "density_g_per_cm3": 8.14, "formation_energy_eV_per_atom": 0.016, "band_gap_eV": 0.0, "magnetic_order": "ferromagnetic", "net_spin_moment_μB_per_formula_unit": 5.4, "largest_atomic_spin_moment_μB": 1.84}, "structure": {"cell": {"a": 4.983, "b": 6.651, "c": 4.421}, "sites": [["Fe", "4c", 0.0347, 0.25, 0.1601], ["Fe", "8d", 0.1779, 0.0669, 0.6667], ["C", "4c", 0.3781, 0.25, 0.9362]], "relaxed_in": "revPBE+D3", "starting_structure": "a measured one from the Crystallography Open Database", "before_relaxation": {"space_group": "Pnma", "cell": {"a": 5.092, "b": 6.741, "c": 4.527}, "sites": [["Fe", "4c", 0.0388, 0.25, 0.1578], ["Fe", "8d", 0.1834, 0.0689, 0.6656], ["C", "4c", 0.3764, 0.25, 0.9426]]}}, "measured": ["Measured at an unlisted temperature: a = 5.092 Å, b = 6.741 Å and c = 4.527 Å (Fruchart et al., Journal of Solid State Chemistry, 1984; COD 1008725). The relaxed volume is 5.7% smaller. In the measured cell, the relaxed fractional coordinates put every atom within 0.04 Å of its measured place."], "notes_on_the_results": {"notes": ["Relaxed Fe₃C: space group Pnma, 16 atoms in the primitive cell, 9.16 Å³ per atom, 8.14 g/cm³", "Neighbours: Fe1 has 2 C at 1.95 and 1.98 Å (144° apart) and 12 Fe at 2.48 to 2.65 Å. Fe2 has 3 C (1 at 1.97, 1 at 1.98 and 1 at 2.36 Å, the nearest two 98° apart) and 11 Fe at 2.44 to 2.65 Å. C has 8 Fe (6 at 1.95 to 1.98 and 2 at 2.36 Å).", "Formation energy: 0.016 eV per atom, from ferromagnetic bcc Fe (space group Im-3m) and graphite (space group P6_3/mmc).", "Magnetism: ferromagnetic, with a net moment of 5.40 μB per formula unit (μ₀M = 1.717 T). The moments within atomic spheres, whose radii are about 0.4 of each atom's shortest bond and so grow with it, are Fe1 1.84, Fe2 1.73, C −0.12 μB.", "This is the lowest state found from 16 collinear starts. On the structure relaxed from parallel spins, rougher runs with fewer k-points give the states these energies in meV per Fe, by the share of pairs that are opposed: parallel, 0; none of Fe2–Fe2 at 2.44 Å, all at 2.47 Å, all of Fe1–Fe2 at 2.48 Å and all of Fe2–Fe2 at 2.49 Å (1.2 to 1.5 μB on Fe), +80; none of Fe2–Fe2 at 2.44 Å, all at 2.47 Å, none of Fe1–Fe2 at 2.48 Å and all of Fe2–Fe2 at 2.49 Å (1.4 μB on Fe), +81; all of Fe2–Fe2 at 2.44 Å, none at 2.47 Å, half of Fe1–Fe2 at 2.48 Å and none of Fe2–Fe2 at 2.49 Å (1.2 to 1.5 μB on Fe), +85. With each relaxed and with the full k-points, the best other state lies 61 meV per Fe higher. The list leaves out further states, from +83 up.", "Band gap (revPBE+D3): none, so it is a metal. The density of states at the Fermi level, averaged over about 0.1 eV, is 0.77 per eV per atom. Its spin polarisation is 20%, in favour of the minority spin."]}, "run_times": {"this_calculation": ["revPBE+D3 single point, 12 runs (16 atoms): from 14 s (240 k-points, light settings) to 2.9 min (240 k-points, spin-polarised, light settings) on 4 vCPUs, summing to 18 min.", "revPBE+D3 single point, 7 runs (spin-polarised): from 10 s (16 atoms, 240 k-points, light settings) to 4.0 min (32 atoms, 120 k-points, light settings) on 16 vCPUs, summing to 6.2 min.", "revPBE+D3 relaxation, 2 runs (16 atoms, 240 k-points, spin-polarised): 1.7 min (7 steps) and 2.0 min (6 steps) on 16 vCPUs.", "revPBE+D3 single point with band energies (16 atoms, 560 k-points, bands at 270 k-points, spin-polarised): 92 s on 16 vCPUs (AMD EPYC).", "s-dftd3, D3 dispersion energies at several volumes (16 atoms): 1 s on 4 vCPUs (AMD EPYC).", "Together these used 4.2 vCPU-hours."]}}